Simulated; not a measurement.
{"formula": "Ti12CuGa3", "space_group": "P4/mmm", "property": "orbital make-up of the electronic states", "method": {"name": "r²SCAN, with Löwdin's projections of the states", "program": "our DFT code", "known_error": "In our tests on 61 crystals, our DFT code and VASP agreed within 0.05 eV on a centre and 1 point on a share nine times in ten, but another choice of orbitals often changes a share by 10 to 60% of itself, and typically moves a centre by 0.1 eV, or by 0.3 for an early metal's d and 0.7 for a metal's p."}, "notes": ["Our DFT code projects the states on free atoms' orbitals, made orthogonal by Löwdin's method, and our own script averages over energy, so counts and shares are approximate.", "A shell's centre is the mean energy of the middle 80% of its filled states, over all its element's atoms, and its marks are the means around their 10% and 90% points. Its count includes its share of the bonds, so a formally empty shell has one too.", "Energies are from the Fermi level, and states are counted down to −12 eV, or −17 for Ti 3d, Ga 4s and Ga 4p. A shell may have gaps between its marks, so its centre is a mean and needn't be a level. Weight in a distant band can pull a mark far out, and the centre too.", "Densities of states are of both spins, and are converged to about 5%, except beside narrow peaks and in dips. Those at the Fermi level are averaged over about 0.1 eV, so beside a steep edge they take in its tail.", "The rest of the states lies in shells that aren't named, such as most elements' outer s, or in no orbital, as between the atoms. Most metals' empty p shells aren't projected on, so their neighbours' counts and shares take in part of that weight.", "The remaining notes are on the crystal's structure and ground state.", "r²SCAN can give a metal moments that are too large, or that the real one lacks, and can choose the wrong order."], "caution": "The crystal's structure or ground state is in some doubt; see the notes after the results.", "values": {"filled_shells": {"Ti 3d": {"electrons_per_atom": 3.0, "centre_eV": -1.27, "lower_mark_eV": -3.3, "upper_mark_eV": -0.3}, "Cu 3d": {"electrons_per_atom": 9.6, "centre_eV": -3.22, "lower_mark_eV": -3.6, "upper_mark_eV": -2.3}, "Ga 4s": {"electrons_per_atom": 1.2, "centre_eV": -7.04, "lower_mark_eV": -8.1, "upper_mark_eV": -4.5}, "Ga 4p": {"electrons_per_atom": 2.8, "centre_eV": -2.6, "lower_mark_eV": -4.4, "upper_mark_eV": -1.2}}, "states_at_the_fermi_level_per_eV_per_atom": 0.84, "mean_states_per_eV_per_atom_in_ranges_from_the_fermi_level": {"−1.5 to 0 eV": 1.05, "−0.3 to 0 eV": 1.03, "0 to 0.3 eV": 0.8, "0 to 1.5 eV": 0.96}, "shares_at_the_fermi_level_percent": {"Ti 3d": 85, "Ga 4p": 3, "Cu 3d": 1, "the rest": 11}, "states_at_the_fermi_level_per_eV_per_atom_of_its_element": {"Ti 3d": 0.96, "Cu 3d": 0.14, "Ga 4s": 0.009, "Ga 4p": 0.12}}, "structure": {"cell": {"a": 3.998, "c": 16.044}, "sites": [["Ti", "1a", 0, 0, 0], ["Ti", "1b", 0, 0, 0.5], ["Ti", "2g", 0, 0, 0.2473], ["Ti", "4i", 0, 0.5, 0.1231], ["Ti", "4i", 0, 0.5, 0.3744], ["Cu", "1c", 0.5, 0.5, 0], ["Ga", "1d", 0.5, 0.5, 0.5], ["Ga", "2h", 0.5, 0.5, 0.2471]], "relaxed_in": "r²SCAN", "starting_structure": "a calculated one from the Alexandria database"}, "ground_state": {"method": "r²SCAN", "program": "our DFT code", "energy_above_hull_meV_per_atom": 30, "magnetic_order": "antiferromagnetic"}, "notes_on_the_results": {"notes": ["Within 1.5 eV of the Fermi level the density of states, per eV and atom and averaged over about 0.1 eV, is highest (1.60) at +0.65 eV. It stays above half of that from +0.18 to +1.08 eV. Within 1.5 eV of the Fermi level it is lowest (0.35) at +1.40 eV.", "The remaining notes are on the crystal's structure and ground state.", "In its magnetic order, a distortion strains the crystal by up to 0.3%, which is averaged out in the structure that is given."]}, "run_times": {"this_property": ["Our DFT code, r²SCAN single point with density of states (32 atoms, 135 k-points, 576-point k-mesh for the density of states, spin-polarised): 8.4 min on 16 vCPUs (AMD EPYC)."]}}